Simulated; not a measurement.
{"formula": "NbNi4B2", "space_group": "Cmmm", "property": "relaxed structure and formation energy", "method": {"name": "r²SCAN", "program": "dft", "known_error": "On magnetic metals in our tests, it missed measured formation enthalpies by 0.08 eV per atom and volumes by 2% on average. Its competing phases and elements may have used any of our builds. Put on one zero, their energies agreed within 0.13 meV per atom in nine of ten, but about one magnetic run in fifty ended in another state."}, "notes": ["A learned potential took the relaxation's first steps, and DFT finished it. No distortion of lower symmetry was looked for, except any that an order of spins or orbitals brings, so the crystal may be unstable against one.", "The hull is built from a list of measured and predicted phases of these elements, in the same method. Most of those were relaxed by a learned potential and then loosely by DFT, which in a few left the potential's cell as it was.", "In our tests the cohesive energies of 22 transition metals missed by 0.4 eV per atom on average, and a compound carries its elements' errors in proportion.", "The states at the Fermi level are averaged over about 0.1 eV.", "A label such as Ni1 counts that element's sites, in the structure's order.", "The formation energy is relative to bcc Nb, ferromagnetic fcc Ni and α-rhombohedral B.", "Our list of phases has no other structure of this formula, so none was compared."], "caution": "Some of these results are doubtful; see the notes after them.", "structure": {"cell": {"a": 3.362, "b": 12.216, "c": 3.358}, "sites": [["Nb", "2a", 0, 0, 0], ["Ni", "4i", 0, 0.3261, 0], ["Ni", "4j", 0, 0.1737, 0.5], ["B", "4j", 0, 0.4281, 0.5]], "relaxed_in": "r²SCAN", "before_relaxation": {"source": "a calculated one from the Alexandria database", "space_group": "Cmmm", "cell": {"a": 3.391, "b": 12.324, "c": 3.393}, "sites": [["Nb", "2a", 0, 0, 0], ["Ni", "4i", 0, 0.3267, 0], ["Ni", "4j", 0, 0.1732, 0.5], ["B", "4j", 0, 0.4285, 0.5]]}}, "values": {"formation_energy_eV_per_atom": -0.384, "energy_above_hull_meV_per_atom": 59, "cohesive_energy_eV_per_atom": 5.73, "band_gap_eV": 0.0, "states_at_fermi_level_per_eV_per_atom": 0.73, "unenhanced_sommerfeld_coefficient_mJ_per_K2_per_mol_of_atoms": 1.73, "density_g_per_cm3": 8.41, "volume_Å3_per_atom": 9.85, "magnetic_order": "ferromagnetic", "kind_of_order_is_decided_in_this_method": false, "net_moment_μB_per_formula_unit": 0.65, "dimensions_of_bonding": 3, "is_polar": false, "nearest_neighbours_Å": {"B–B": 1.76, "Ni–B": 2.09, "Nb–B": 2.53}, "neighbours": {"Nb": "8 B at 2.53 Å, 8 Ni at 2.71 Å and 4 Nb at 3.36 Å", "Ni1": "2 B at 2.09 Å (107° apart), 8 Ni (4 at 2.38 and 4 at 2.51 Å) and 2 Nb at 2.71 Å", "Ni2": "2 B at 2.09 Å (107° apart), 8 Ni (4 at 2.38 and 4 at 2.51 Å) and 2 Nb at 2.71 Å", "B": "1 B at 1.76 Å, 4 Ni at 2.09 Å and 4 Nb at 2.53 Å"}, "lowest_mixture_of_other_formulas": [{"formula": "Nb3Ni20B6", "space_group": "Fm-3m", "share_of_atoms": 0.731, "formation_energy_eV_per_atom": -0.358, "structure_is_from": "the Materials Project"}, {"formula": "NbNiB2", "space_group": "Pnma", "share_of_atoms": 0.269, "formation_energy_eV_per_atom": -0.671, "structure_is_from": "the Materials Project"}], "energy_above_that_mixture_meV_per_atom": 59}, "notes_on_the_results": {"notes": ["The magnetic order is undecided, since the lowest states are too close to rank with confidence. DFT often gives a metal weak moments that the real one lacks, so this one's may not be real."]}, "run_times": {"relaxation_and_ground_state": ["The learned potential PET-OMat, first guess at the structure, which DFT may not use (7 atoms): 8 s on 4 vCPUs (Intel Xeon).", "r²SCAN single point, 18 runs: from 4 s (7 atoms, 512 k-points, light settings) to 32 s (14 atoms, 256 k-points, spin-polarised, light settings) on 4 vCPUs (AMD EPYC), summing to 3.5 min.", "r²SCAN single point, 20 runs (spin-polarised): from 10 s (7 atoms, 1,350 k-points) to 38 s (14 atoms, 270 k-points, light settings) on 16 vCPUs (AMD EPYC), summing to 4.8 min.", "r²SCAN relaxation, 5 runs: from 10 s (7 atoms, 1,280 k-points, 5 steps) to 38 s (14 atoms, 640 k-points, spin-polarised, 4 steps) on 16 vCPUs (AMD EPYC), summing to 88 s.", "r²SCAN relaxation, 2 runs (7 atoms, 512 k-points): 8 s (4 steps) and 10 s (5 steps) on 4 vCPUs (AMD EPYC).", "r²SCAN single point with band energies (7 atoms, 1,280 k-points, bands at 506 k-points, spin-polarised): 17 s on 16 vCPUs (AMD EPYC).", "Together these used 2.0 vCPU-hours."]}}